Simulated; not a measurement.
{"formula": "Ca2PtZn3Ga4", "space_group": "P-4m2", "property": "plasma frequency and Fermi velocity", "method": {"name": "r²SCAN", "program": "The DFT code and BoltzTraP2 26.3.1", "known_error": "In our tests on 28 metals, its plasma frequencies missed the measured ones by 13% in the median and were mostly too high, most of all in the magnets Fe and FeSn, at 1.7 and 2.6 times the measured."}, "notes": ["BoltzTraP2 interpolated the bands from 702 irreducible k-points. The sums over the Fermi surface are at 300 K, without spin–orbit coupling. The plasma frequency is Drude's, unscreened. All electrons are taken to have one mean free path λ, which isn't calculated. Correlations that make electrons heavier are left out."], "structure": {"cell": {"a": 4.187, "c": 10.687}, "sites": [["Ca", "2g", 0, 0.5, 0.2458], ["Pt", "1a", 0, 0, 0], ["Zn", "1b", 0.5, 0.5, 0], ["Zn", "2g", 0, 0.5, 0.6379], ["Ga", "1c", 0.5, 0.5, 0.5], ["Ga", "1d", 0, 0, 0.5], ["Ga", "2g", 0, 0.5, 0.8683]], "relaxed_in": "r²SCAN", "starting_structure": "a calculated one from the Alexandria database"}, "values": {"plasma_frequency_eV": 5.88, "rms_fermi_velocity_1e5_m_per_s": 8.02, "resistivity_times_mean_free_path_1e-16_ohm_m2": 11.8, "lowest_plasma_frequency_eV": 4.64, "highest_plasma_frequency_eV": 6.41, "resistivity_times_mean_free_path_along_best_axis_1e-16_ohm_m2": 9.94, "resistivity_times_mean_free_path_along_worst_axis_1e-16_ohm_m2": 18.8}, "ground_state": {"method": "r²SCAN", "program": "dft", "energy_above_hull_meV_per_atom": 50, "magnetic_order": "none"}, "notes_on_the_results": {"notes": ["The plasma frequency is 6.41 eV in the ab plane and 4.64 along c, with a root mean square of 5.88. On their own k-mesh, these sums have 0.39 states per eV and atom at the Fermi level.", "The resistivity times λ is 9.94 × 10⁻¹⁶ Ω m² in the ab plane and 18.8 along c, with a harmonic mean of 11.8."]}, "run_times": {"this_property": ["r²SCAN single point with band energies (10 atoms, 256 k-points, bands at 50 k-points): 28 s on 4 vCPUs (AMD EPYC).", "r²SCAN single point with band energies, 6 runs (10 atoms, 256 k-points): from 14 s (bands at 126 k-points) to 29 s (bands at 320 k-points) on 16 vCPUs (AMD EPYC), summing to 2.3 min.", "BoltzTraP2, band interpolation and Boltzmann transport, 4 runs (10 atoms, 6 bands): from 7 s (50 irreducible k-points) to 11 s (702 irreducible k-points) on 4 vCPUs (Intel Xeon), summing to 39 s.", "Together these used 41 vCPU-minutes."]}}